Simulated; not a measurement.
{"formula": "CePa8", "space_group": "I4/mmm", "property": "Bader charges", "method": {"name": "r²SCAN, with Bader's analysis of the density", "program": "our DFT code", "known_error": "In our tests on over 100 crystals, our DFT code's and VASP's mean charges of an element differed by 0.01 e in the median, and by about 0.3 e at most, in perchlorates, where our DFT code's match a calculation with all the electrons."}, "notes": ["A Bader charge is not an oxidation state: in a salt it's usually smaller, and in an alloy it also counts how the atoms share the space.", "Our own script averages the atoms' charges, and gives any maximum of the density on a bond between two like atoms of a non-metal or metalloid to those atoms.", "Electrons between the atoms, as in an electride, count as an atom's unless the density has a maximum there.", "The values leave out spin–orbit coupling.", "The remaining notes are on the crystal's structure and ground state.", "Few compounds of Pa have been made, so a missing competing phase is likelier than usual.", "r²SCAN leaves the 4f electron of trivalent Ce at the Fermi level, which can make an insulator a metal. A partly filled 4f shell has several states in r²SCAN, and a calculation can end in one that is up to 0.1 eV per atom above the lowest.", "DFT can miss strong correlation in the 5f bands of protactinium, so the real states at the Fermi level may be quite different."], "values": {"mean_charges_e": {"Ce": 0.4, "Pa": -0.05}, "mean_basin_volumes_Å3": {"Ce": 21.6, "Pa": 25.7}}, "structure": {"cell": {"a": 9.892, "c": 4.644}, "sites": [["Ce", "2a", 0, 0, 0], ["Pa", "8h", 0.3325, 0.3325, 0], ["Pa", "8i", 0.3338, 0, 0]], "relaxed_in": "r²SCAN", "starting_structure": "a calculated one from the Alexandria database"}, "ground_state": {"method": "r²SCAN", "program": "our DFT code", "energy_above_hull_meV_per_atom": 43, "magnetic_order": "none"}, "run_times": {"this_property": ["Our DFT code, r²SCAN single point with Bader charges (9 atoms, 375 k-points): 43 s on 4 vCPUs (AMD EPYC)."]}}